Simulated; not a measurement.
{"formula": "CaPd3Ti4O12", "space_group": "Im-3", "property": "quasiparticle band gap", "method": {"name": "G₀W₀ from r²SCAN with the DFT code's correction for the incomplete basis, without phonons or spin–orbit coupling, but for the values that name the coupling", "program": "The DFT code, with the basis correction from", "known_error": "In our tests on 28 compounds of Ti, V or Cr, G₀W₀ from r²SCAN with the basis correction and the self-energy's diagonal alone missed 9 measured band gaps by 0.3 eV on average (by 6% in the median) and by 0.9 at worst, and was too wide in 7 and too narrow in 2. It lay from 0.27 eV below to 2.61 eV above the 19 measured optical gaps, which excitons can lower, and differed from them by 32% in the median. Spin–orbit coupling was included in 24 of those tests."}, "notes": ["For the gap with spin–orbit coupling, each band edge is moved as the coupling moves it in r²SCAN.", "Excitons absorb light below this gap: by some tens of meV in a covalent semiconductor, by up to several tenths of an eV in an oxide, and by 1 to 4 eV where molecular ions or separate groups, such as NO₂⁻ or VO₄³⁻, hold them.", "Coordinates of k are in the reciprocal axes of the conventional cell.", "The remaining notes are on the crystal's structure and ground state.", "The measured crystal that matches it was made under high pressure, and may be only metastable at normal pressure."], "caution": "Some of these results are doubtful; see the notes after them.", "structure": {"cell": {"a": 7.494}, "sites": [["Ca", "2a", 0, 0, 0], ["Pd", "6b", 0, 0.5, 0.5], ["Ti", "8c", 0.25, 0.25, 0.25], ["O", "24g", 0, 0.179, 0.2947]], "relaxed_in": "r²SCAN", "starting_structure": "a measured one from the Crystallography Open Database"}, "values": {"band_gap_eV": 1.74, "gap_type": "direct, or nearly so", "valence_top_at": "Γ", "conduction_bottom_at": "Γ", "least_direct_gap_eV": 1.74, "numerical_error_eV": 0.25, "quasiparticle_weight_at_valence_top": 0.69, "quasiparticle_weight_at_conduction_bottom": 0.71, "gap_between_the_same_states_in_r²SCAN_eV": 0.78, "gap_between_the_same_states_with_bare_exchange_eV": 11.7, "band_gap_with_spin_orbit_eV": 1.73, "least_direct_gap_with_spin_orbit_eV": 1.73}, "ground_state": {"method": "r²SCAN", "program": "dft", "energy_above_hull_meV_per_atom": 80, "band_gap_eV": 0.78, "magnetic_order": "none"}, "notes_on_the_results": {"notes": ["Other k-points, in another valley or along a flat band, lie so near an edge in energy that whether the gap is direct is too close to tell. Taken at face value, the valence band is 0.01 eV lower at a point near k = (0.3, 0.1, 0.1) than at Γ.", "On 64 k-points, with the screening and the empty bands cut off at 100 eV, G₀W₀'s gap is an unconverged 1.78 eV between the final edge states. Extrapolating the mesh, from 32 and 64 points, changes that by 0.00 eV. The DFT code's own correction for the incomplete basis, taken from two further runs on that finer mesh, one without it and one with it and with the program's own choice of bands and screening cutoff, changes it by −0.04 eV. The numerical error is about ±0.25 eV, mostly from the basis. The basis's share of that error isn't measured for this crystal, but is taken as 40% of the correction, and at least 0.25 eV.", "The compact d levels of Pd and Ti converge very slowly with the basis in GW, so where they form a band edge, the gap rests on the DFT code's correction for that basis, and may be off by a few tenths of an eV. Its accuracy isn't established for Pd and Ti, where the error may be larger.", "Spin–orbit coupling changes r²SCAN's gap by under 0.02 eV.", "As is usual, this G₀W₀ takes only the self-energy's diagonal, and linearises the quasiparticle equation. The weights Z are from the runs without the basis correction.", "The DFT code gives the quasiparticle levels and their correction for the basis, and our own scripts extrapolate them in k-points and interpolate them onto a denser mesh of k-points."]}, "run_times": {"this_property": ["G₀W₀@r²SCAN quasiparticle energies with their ground state (20 atoms, 32 k-points, 570 bands, 100 eV screening cutoff): 46 s on 4 vCPUs (AMD EPYC).", "G₀W₀@r²SCAN quasiparticle energies with their ground state (20 atoms, 4×4×4 k-mesh, 570 bands, 100 eV screening cutoff): 20 s on 16 vCPUs (AMD EPYC).", "r²SCAN single point with band energies, 2 runs (20 atoms, 5×5×5 k-mesh): 13 s (bands at 1 k-point) and 15 s (bands at 6 k-points) on 4 vCPUs (AMD EPYC).", "G₀W₀@r²SCAN quasiparticle energies without the basis correction, with their ground state (20 atoms, 4×4×4 k-mesh, 570 bands, 100 eV screening cutoff): 3.0 min on 4 vCPUs (Intel Xeon).", "G₀W₀@r²SCAN quasiparticle energies with the basis correction, with their ground state (20 atoms, 4×4×4 k-mesh, 400 bands, 100 eV screening cutoff): 3.4 min on 4 vCPUs (Intel Xeon).", "r²SCAN+SOC single point with band energies (20 atoms, 5×5×5 k-mesh, with a search for the band edges over many further k-points): 13 s on 16 vCPUs (AMD EPYC).", "Together these used 40 vCPU-minutes."]}}